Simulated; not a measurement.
{"formula": "Yb4Si2O7S3", "space_group": "I4_1/amd", "property": "band gap", "method": {"name": "HSE06, without phonons or spin–orbit coupling", "program": "dft", "known_error": "We have no test on such magnets, and in our tests on 44 magnetic insulators of 3d metals HSE06 missed the measured gap by 0.7 eV on average."}, "notes": ["HSE06's band edges were sought on its k-mesh, at points where the ground state's bands lie at or near their edges, and where its own levels pointed to a narrower gap. So a place that symmetry doesn't fix is usually taken from those bands, and is only rough.", "HSE06 with spin–orbit coupling isn't set up here for magnets.", "Spin–orbit coupling, which is left out, splits a partly filled f shell, and may change this gap markedly.", "Coordinates of k are in the reciprocal axes of the conventional cell.", "The remaining notes are on the crystal's structure and ground state.", "r²SCAN binds trivalent Yb too weakly, by about 0.6 eV for each Yb atom beyond its usual error, and divalent YbCl₂ by 0.4, in our tests against measurement. It also puts Yb's filled 4f levels too high, which narrows the gap of a compound of divalent Yb or closes it.", "r²SCAN can give a metal moments that are too large, or that the real one lacks, and can choose the wrong order."], "caution": "The crystal's structure or ground state is in some doubt; see the notes after the results.", "structure": {"origin_choice": 2, "cell": {"a": 11.652, "c": 13.495}, "sites": [["Yb", "16g", 0.1762, 0.4262, 0.875], ["Yb", "16h", 0, 0.0112, 0.3389], ["Si", "16h", 0, 0.125, 0.0964], ["O", "8e", 0, 0.25, 0.151], ["O", "16h", 0, 0.0163, 0.1717], ["O", "32i", 0.1208, 0.1134, 0.0375], ["S", "4a", 0, 0.75, 0.125], ["S", "4b", 0, 0.25, 0.375], ["S", "16f", 0.3549, 0, 0]], "relaxed_in": "r²SCAN", "starting_structure": "a measured one from the Crystallography Open Database"}, "values": {"band_gap_eV": 0.77, "gap_type": "direct", "valence_top_at": "near k = (0, 0, 0.56)", "conduction_bottom_at": "near k = (0, 0, 0.56)", "least_direct_gap_eV": 0.77, "band_gap_with_spin_orbit_eV": null, "sizes_of_the_largest_moments_within_atomic_spheres_μB": {"Yb": 0.99}}, "ground_state": {"method": "r²SCAN", "program": "dft", "energy_above_hull_meV_per_atom": 60, "band_gap_eV": 0.0, "band_gap_with_spin_orbit_eV": 0.0, "magnetic_order": "ferromagnetic", "kind_of_order_is_decided_in_this_method": false}, "notes_on_the_results": {"notes": ["Both edges belong to the minority spin.", "The conduction bands are as low at the zone-boundary point k = (0.5, 0, 0.5), to within 0.01 eV.", "The structure was relaxed as a metal's, since r²SCAN leaves it no gap.", "The remaining notes are on the crystal's structure and ground state.", "The magnetic order is undecided, since the lowest states are too close to rank with confidence.", "With an open 4f shell on Yb, the crystal may really have a gap: in our tests r²SCAN left none in NaYbS₂, to which HSE06 gave 2.2 eV.", "Spin–orbit coupling takes the ground state's density of states at the Fermi level from 0.90 to 1.30 per eV per atom. So large a change may come from a sharp peak, and is then unreliable."]}, "run_times": {"this_property": ["HSE06 single point with band energies, 2 runs (64 atoms, 4 k-points, spin-polarised): 58 min (bands at 9 k-points) and 64 min (bands at 10 k-points) on 32 vCPUs (Intel Xeon)."]}}